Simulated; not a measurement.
{"formula": "CoGa3", "space_group": "Pnma", "property": "plasma frequency and Fermi velocity", "method": {"name": "r²SCAN", "program": "The DFT code and BoltzTraP2 26.3.1", "known_error": "In our tests on 28 metals, its plasma frequencies missed the measured ones by 13% in the median and were mostly too high, most of all in the magnets Fe and FeSn, at 1.7 and 2.6 times the measured."}, "notes": ["BoltzTraP2 interpolated the bands from 1064 irreducible k-points. The sums over the Fermi surface are at 300 K, without spin–orbit coupling. The plasma frequency is Drude's, unscreened. All electrons are taken to have one mean free path λ, which isn't calculated. Correlations that make electrons heavier are left out.", "The remaining notes are on the crystal's structure and ground state.", "r²SCAN puts the magnetic metals Cr, Fe and Co too low in energy beside many of their compounds, so one that has been made can seem unstable, most of all where that element is among its competing phases."], "caution": "The crystal's structure or ground state is in some doubt; see the notes after the results.", "structure": {"cell": {"a": 6.504, "b": 7.493, "c": 4.704}, "sites": [["Co", "4c", 0.1386, 0.25, 0.0735], ["Ga", "4c", 0.5064, 0.25, 0.9173], ["Ga", "8d", 0.167, 0.5481, 0.8666]], "relaxed_in": "r²SCAN", "starting_structure": "a guess, made by putting other elements into a known structure and scaling its cell"}, "values": {"plasma_frequency_eV": 3.48, "rms_fermi_velocity_1e5_m_per_s": 3.96, "resistivity_times_mean_free_path_1e-16_ohm_m2": 18.0, "lowest_plasma_frequency_eV": 3.29, "highest_plasma_frequency_eV": 3.73, "resistivity_times_mean_free_path_along_best_axis_1e-16_ohm_m2": 16.3, "resistivity_times_mean_free_path_along_worst_axis_1e-16_ohm_m2": 20.7}, "ground_state": {"method": "r²SCAN", "program": "dft", "energy_above_hull_meV_per_atom": 53, "magnetic_order": "none"}, "notes_on_the_results": {"notes": ["The plasma frequency is 3.73 eV along b, 3.39 along c and 3.29 along a, with a root mean square of 3.48. On their own k-mesh, these sums have 0.42 states per eV and atom at the Fermi level.", "The resistivity times λ is 16.3 × 10⁻¹⁶ Ω m² along b, 17.6 along c and 20.7 along a, with a harmonic mean of 18.0.", "The remaining notes are on the crystal's structure and ground state.", "The crystal lies 53 meV per atom above another structure of this formula, a measured one (COD 1536084) in space group P4_2/mnm."]}, "run_times": {"this_property": ["r²SCAN single point with band energies, 7 runs (16 atoms, 200 k-points): from 12 s (bands at 69 k-points) to 50 s (bands at 1,064 k-points) on 16 vCPUs (AMD EPYC), summing to 3.3 min.", "BoltzTraP2, band interpolation and Boltzmann transport, 4 runs (16 atoms, 8 bands): from 4 s (69 irreducible k-points) to 8 s (1,064 irreducible k-points) on 4 vCPUs (Intel Xeon), summing to 21 s.", "Together these used 54 vCPU-minutes."]}}